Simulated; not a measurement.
{"formula": "Sr", "space_group": "Fm-3m", "property": "sound speeds, the Debye temperature, and rough estimates of the thermal conductivity", "method": {"name": "Christoffel's equation for sound, starting from the crystal as relaxed in rVV10", "program": "VASP 6.6.1", "run_in": "rVV10", "by_quantity": ["Debye temperature, longitudinal speed of sound, transverse speed of sound: rVV10, from the elastic constants"], "in_general": "The elastic constants, from strained cells in the ground state's own method, give the speeds and the Debye temperature. Cahill's model gives the conductivity of a glass, and Slack's formula a rough one for the crystal, with no scattering calculated and the anharmonicity guessed from Poisson's ratio. In our test on 51 measured crystals, with r²SCAN's elastic constants, Slack's was typically off by a factor of 2.6, either way. The ground state's own program gives the stresses. Our own scripts fit the elastic constants to them, and apply the published formulas."}, "structure": {"cell": {"a": 5.943}, "sites": [["Sr", "4a", 0, 0, 0]], "relaxed_in": "rVV10", "starting_structure": "a measured one from the Crystallography Open Database"}, "values": {"longitudinal_sound_speed_of_a_polycrystal_in_km/s": 2.86, "shear_sound_speed_of_a_polycrystal_in_km/s": 1.61, "Debye_mean_of_the_sound_speeds_in_km/s": 1.66, "highest_sound_speed_in_any_direction_in_km/s": 3.47, "lowest_sound_speed_in_any_direction_in_km/s": 0.87, "acoustic_impedance_of_a_polycrystal_in_MRayl": 7.9, "Debye_temperature_from_the_elastic_constants_in_K": 132, "least_lattice_thermal_conductivity_at_300_K_by_Cahill's_model_in_W/(m_K)": 0.24, "lattice_thermal_conductivity_at_300_K_by_Slack's_formula_in_W/(m_K)": null}, "notes_on_the_results": {"notes": ["Sound, from the elastic constants by VASP's rVV10: in a polycrystal 2.86 km/s lengthwise and 1.61 in shear, from a bulk modulus of 13.1 GPa, a shear modulus of 7.2 GPa and a density of 2.77 g/cm³. Its acoustic impedance is 7.9 MRayl.", "The three waves' speeds in km/s are 2.39, 2.35 and 2.35 along a. Over all directions they range from 0.87 to 3.47.", "Debye temperature: 132 K, from a mean speed of 1.66 km/s, which is over the single crystal's directions and weights the slowest waves most.", "Cahill's model gives 0.24 W/(m K) at 300 K for the conductivity that its lattice would have as a glass, which is roughly the least that it could have.", "In rVV10 it is a metal, whose electrons carry and scatter heat, so Slack's estimate is left out."]}, "run_times": {"this_calculation": ["The learned potential PET-OMat, finite-difference Hessian to precondition DFT's relaxation, 2 runs (1 atom): 1 s each on 4 vCPUs (Intel Xeon).", "VASP, rVV10 relaxation in a fixed cell for the elastic constants, 2 runs (1 atom, 20×20×20 k-mesh, 1 step): 87 to 97 s each on 16 vCPUs (AMD EPYC).", "Together these used 49 vCPU-minutes."]}}